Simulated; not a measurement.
{"formula": "AgMgGaSe3", "space_group": "Cm", "property": "Seebeck coefficient against doping and temperature", "of": {"carriers": "electrons"}, "method": {"name": "Boltzmann equation at a constant relaxation time, on r²SCAN's bands with spin–orbit coupling and without rVV10", "program": "The DFT code and BoltzTraP2 26.3.1", "known_error": "In our tests on 18 doped crystals with gaps under 1 eV in r²SCAN, it missed 76 measured coefficients by 24 μV/K in the median, and nine in ten by under 100."}, "notes": ["BoltzTraP2 interpolated the bands from 439 k-points that symmetry leaves distinct, and misses further points near the edges by about 1 meV.", "Each mass is that of one parabolic band with as many electrons and the same conductivity or Seebeck coefficient. Those are of the electrons alone, and count the undoped crystal's own among them.", "The values without an axis are for grains of all orientations side by side. In so low a symmetry the axes are the conductivity's principal ones, which are found anew at each doping and temperature.", "While one sign of carrier conducts, the coefficient depends on how the relaxation time changes with energy, and not on its length. The second set of values has scattering in proportion to the density of states, which in doped crystals missed measurements by more, nearly always falling short, and sometimes had the wrong sign.", "Doping only moves the Fermi level in the static crystal's bands, which is crude at 10²¹ per cm³. Phonon drag and polarons are left out, and whether the crystal can be so doped or so heated isn't calculated.", "The remaining notes are on the crystal's structure and ground state.", "r²SCAN+rVV10 puts Cu's and Ag's filled d levels too high, so such a compound's gap is typically 0.6 to 1.1 eV too narrow, and can close."], "caution": "Some of these results are doubtful; see the notes after them.", "values": {"net_doping_per_cm3": [1e+18, 1e+19, 1e+20, 1e+21], "seebeck_coefficient_microvolt_per_K": {"300 K": [-259, -99, -29, null], "600 K": [-352, -171, -66, null], "900 K": [-372, -229, -109, null]}, "seebeck_coefficient_with_scattering_by_density_of_states_microvolt_per_K": {"300 K": [-206, -59, -2, null], "600 K": [-291, -114, -4, null], "900 K": [-332, -157, -17, null]}, "seebeck_coefficient_by_axis_microvolt_per_K": {"best conducting": {"300 K": [-260, -100, -34, null], "600 K": [-356, -175, -78, null], "900 K": [-353, -241, -133, null]}, "second": {"300 K": [-259, -98, -28, null], "600 K": [-352, -170, -59, null], "900 K": [-393, -224, -91, null]}, "third": {"300 K": [-257, -96, -21, null], "600 K": [-346, -164, -44, null], "900 K": [-387, -212, -70, null]}}, "conductivity_over_relaxation_time_1e18_per_ohm_m_s": {"300 K": [0.17, 1.6, 11, null], "600 K": [0.15, 1.4, 10, null], "900 K": [0.16, 1.3, 9.7, null]}, "conductivity_over_relaxation_time_by_axis_1e18_per_ohm_m_s": {"best conducting": {"300 K": [0.23, 2.1, 16, null], "600 K": [0.21, 2.0, 16, null], "900 K": [0.23, 1.9, 16, null]}, "second": {"300 K": [0.15, 1.4, 9.3, null], "600 K": [0.14, 1.3, 8.9, null], "900 K": [0.14, 1.2, 8.1, null]}, "third": {"300 K": [0.13, 1.2, 6.6, null], "600 K": [0.11, 1.1, 6.2, null], "900 K": [0.11, 0.91, 5.5, null]}}, "undoped_seebeck_coefficient_microvolt_per_K": {"600 K": -404, "900 K": -271}, "undoped_seebeck_coefficient_with_scattering_by_density_of_states_microvolt_per_K": {"600 K": -627, "900 K": -412}, "undoped_seebeck_coefficient_by_axis_microvolt_per_K": {"best conducting": {"600 K": -209, "900 K": -133}, "second": {"600 K": -599, "900 K": -424}, "third": {"600 K": -655, "900 K": -454}}, "undoped_conductivity_over_relaxation_time_1e18_per_ohm_m_s": {"600 K": 0.0033, "900 K": 0.069}, "undoped_conductivity_over_relaxation_time_by_axis_1e18_per_ohm_m_s": {"best conducting": {"600 K": 0.0053, "900 K": 0.11}, "second": {"600 K": 0.0026, "900 K": 0.053}, "third": {"600 K": 0.0021, "900 K": 0.041}}, "undoped_carriers_of_each_sign_per_cm3": {"600 K": 1.8e+16, "900 K": 4.1e+17}, "fermi_level_above_the_conduction_band_bottom_eV": {"300 K": [-0.01, 0.1, 0.37, null], "600 K": [-0.08, 0.07, 0.35, null], "900 K": [-0.17, 0.02, 0.32, null]}, "conductivity_mass_in_electron_masses": {"300 K": [0.16, 0.18, 0.26, null], "600 K": [0.18, 0.19, 0.27, null], "900 K": [0.21, 0.22, 0.29, null]}, "seebeck_mass_in_electron_masses": {"300 K": [0.16, 0.16, 0.21, null], "600 K": [0.17, 0.17, 0.24, null], "900 K": [0.18, 0.19, 0.29, null]}, "highest_power_factor_over_relaxation_time_1e10_W_per_m_K2_s": {"300 K": 1.6, "600 K": 8.9, "900 K": 21}, "doping_at_that_power_factor_per_cm3": {"300 K": 6e+18, "600 K": 2e+20, "900 K": 3e+20}, "seebeck_coefficient_at_that_power_factor_microvolt_per_K": {"300 K": -132, "600 K": -69, "900 K": -100}, "with_a_coefficient_of_at_least_100_microvolt_per_K": {"highest_power_factor_over_relaxation_time_1e10_W_per_m_K2_s": {"600 K": 4.4}, "doping_at_that_power_factor_per_cm3": {"600 K": 2e+19}, "seebeck_coefficient_at_that_power_factor_microvolt_per_K": {"600 K": -131}}, "gap_of_these_bands_eV": 0.77}, "structure": {"cell": {"a": 13.7, "b": 4.051, "c": 6.013, "beta": 115.65}, "sites": [["Ag", "2a", 0, 0, 0], ["Mg", "2a", 0.3271, 0, 0.3167], ["Ga", "2a", 0.6588, 0, 0.6695], ["Se", "2a", 0.1665, 0, 0.4377], ["Se", "2a", 0.4977, 0, 0.7179], ["Se", "2a", 0.8182, 0, 0.0538]], "relaxed_in": "r²SCAN+rVV10", "starting_structure": "a calculated one, made by putting other elements into a structure from the Materials Project or the Crystallography Open Database and relaxing it with the learned potential PET-OMat"}, "ground_state": {"method": "r²SCAN+rVV10", "program": "dft", "energy_above_hull_meV_per_atom": 37, "magnetic_order": "none"}, "notes_on_the_results": {"notes": ["The undoped crystal's own electrons and holes change the coefficient by 10 μV/K or more up to 10¹⁸ per cm³ at 900 K, and the second set's often at heavier doping and lower temperature too. Those values hang on the gap, and on giving electrons and holes the same relaxation time. r²SCAN usually makes a gap too narrow. HSE06 gives these bands a gap of 1.30 eV.", "The bands have a gap of 0.77 eV, against a gap of 0.77 eV without spin–orbit coupling.", "Within 0.3 eV of their bottom, the conduction bands have minima at Γ (one valley).", "The undoped values hang on the gap, and the coefficient above all on the assumption that electrons and holes have the same relaxation time. At 600 K they hold only for a perfect crystal, since a real one's defects can outnumber so few carriers. At 300 K the gap is too wide for the sums to give them.", "A null Seebeck coefficient at one doping is where the Fermi level would lie over 0.5 eV beyond the gap, which wasn't calculated.", "The highest power factor is sought among the dopings of 10¹⁷ to 10²¹ per cm³ that give the coefficient the carriers' own sign, and leave the Fermi level within 0.5 eV of the gap. At 600 and 900 K it is still rising at one of those limits. At 600 K its coefficient is under 100 μV/K in size, so the carriers' own conduction of heat would leave a poor thermoelectric."]}, "run_times": {"this_property": ["r²SCAN single point, 2 runs (6 atoms): 11 s (64 k-points) and 38 s (243 k-points) on 4 vCPUs (Intel Xeon).", "r²SCAN single point with band energies, 2 runs (6 atoms, 144 k-points): 10 s (bands at 10 k-points) and 66 s (bands at 283 k-points) on 4 vCPUs.", "r²SCAN+SOC single point with band energies, 4 runs (6 atoms, 135 k-points): from 22 s (bands at 39 k-points) to 52 s (bands at 229 k-points) on 16 vCPUs (AMD EPYC), summing to 2.4 min.", "BoltzTraP2, band interpolation and Boltzmann transport (6 atoms, 8 bands, 439 irreducible k-points): 34 s on 4 vCPUs (AMD EPYC).", "BoltzTraP2, band interpolation and search for valleys (6 atoms, 8 bands, 439 irreducible k-points): 29 s on 4 vCPUs (AMD EPYC).", "Together these used 51 vCPU-minutes."]}}